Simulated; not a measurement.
{"formula": "SrPt3Cu2", "space_group": "P6/mmm", "property": "electric field gradients and quadrupole couplings", "method": {"name": "r²SCAN", "program": "dft", "known_error": "These runs use's own PAW data, which differ from the ground state's."}, "notes": ["The gradients are for atoms at rest. Vzz is the tensor's principal value of largest size. A coupling is the size of eQVzz/h, for the isotope's tabulated quadrupole moment Q (Stone, IAEA, INDC(NDS)-0833, 2021).", "Spin–orbit coupling is left out, which can move the gradients at and beside Pt. In our tests it moved some heavy elements' by next to nothing, and Bi's in Bi₂Se₃ by over half.", "We haven't compared a gradient at Pt with measurement, so the known error doesn't cover it."], "caution": "Some of these results are doubtful; see the notes after them.", "structure": {"cell": {"a": 5.424, "c": 4.098}, "sites": [["Sr", "1a", 0, 0, 0], ["Pt", "3g", 0.5, 0, 0.5], ["Cu", "2c", "1/3", "2/3", 0]], "relaxed_in": "r²SCAN", "starting_structure": "a calculated one from the Open Quantum Materials Database"}, "values": {"sites": {"Sr": {"Vzz_1e21_V_per_m2": 2.59, "asymmetry": 0.0, "isotope": "87Sr", "quadrupole_coupling_size_MHz": 19.1, "highest_NQR_line_MHz": 3.18}, "Pt": {"Vzz_1e21_V_per_m2": -26.6, "asymmetry": 0.69, "Vzz_axis": "at right angles to c"}, "Cu": {"Vzz_1e21_V_per_m2": -5.69, "asymmetry": 0.0, "isotope": "63Cu", "quadrupole_coupling_size_MHz": 30.3, "highest_NQR_line_MHz": 15.1}}}, "ground_state": {"method": "r²SCAN", "program": "dft", "energy_above_hull_meV_per_atom": 0, "magnetic_order": "none"}, "notes_on_the_results": {"notes": ["By Löwdin's projections in the DFT code, Pt's d orbitals hold 9.11 electrons, and dxy + dx²−y² − (dxz + dyz)/2 − dz² is +0.20, with z along the axis of Vzz. These counts move charge from anions to cations, so they compare only between sites with like neighbours, and to about 0.03 electron. A positive imbalance makes Vzz more positive, but uneven p orbitals, which aren't counted, often outweigh it.", "The gradient at Pt is what is left of large parts that cancel.", "At Sr and Cu, a coarser mesh of k-points may change the gradient by up to a quarter, or by 0.04 × 10²¹ V/m² where it is small."]}, "run_times": {"this_property": ["r²SCAN single point with electric field gradients (6 atoms, 4,500 k-points): 64 s on 4 vCPUs (Intel Xeon).", "r²SCAN single point with electric field gradients on a coarser k-mesh as a check (6 atoms, 2,304 k-points): 26 s on 4 vCPUs (Intel Xeon).", "r²SCAN single point (6 atoms, 972 k-points): 16 s on 4 vCPUs (AMD EPYC).", "Together these used 7.1 vCPU-minutes."]}}